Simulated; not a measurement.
{"formula": "Ta4AlC3", "space_group": "P6_3/mmc", "property": "the elastic constants, and the bulk, shear and Young's moduli", "method": {"name": "small strains, starting from the crystal as relaxed in rVV10", "program": "VASP 6.6.1", "run_in": "rVV10", "as_run": ["VASP strained the relaxed crystal, in rVV10."], "in_general": "The cell is strained slightly along each independent direction, its atoms are relaxed, and the elastic constants are read from the stresses, in the ground state's own method and magnetic order. The moduli are Hill's means for a dense polycrystal at 0 K. They say how a perfect crystal gives at first, and nothing of when it yields or breaks. Our DFT code, VASP or ABINIT gives the forces and stresses, and our own scripts fit the constants to them. Outside our DFT code they also relax the atoms, and they correct VASP's stress for its cutoff.", "caveats": ["Two forms have this group. This is β, with some Ta in trigonal prisms of C, and α is calculated apart."]}, "notes": ["VASP strained the relaxed crystal, in rVV10."], "values": {"bulk_modulus_in_GPa": 234, "shear_modulus_in_GPa": 141, "Young's_modulus_in_GPa": 352}, "structure": {"cell": {"a": 3.118, "c": 24.842}, "sites": [["Ta", "4f", "1/3", "2/3", 0.0549], ["Ta", "4f", "1/3", "2/3", 0.6599], ["Al", "2c", "1/3", "2/3", 0.25], ["C", "2a", 0, 0, 0], ["C", "4e", 0, 0, 0.1106]], "relaxed_in": "rVV10", "starting_structure": "a calculated one from the Materials Project"}, "notes_on_the_results": {"notes": ["Elastic constants in GPa (atoms relaxed under strains of about 2%, x along a and y in the plane of a and b): C₁₁ = 440, C₁₂ = 133, C₁₃ = 138, C₃₃ = 406, C₄₄ = 131.", "A polycrystal, by Hill's mean: bulk modulus 234 GPa, shear modulus 141 GPa, Young's modulus 352 GPa, Poisson's ratio 0.25."]}, "run_times": {"this_calculation": ["The learned potential PET-OMat, finite-difference Hessian to precondition DFT's relaxation, 4 runs (16 atoms): 8 to 9 s each on 4 vCPUs (AMD EPYC), summing to 35 s.", "VASP, rVV10 relaxation in a fixed cell for the elastic constants, 4 runs (16 atoms, 972 k-points): from 5.5 min (3 steps) to 79 min (4 steps) on 32 vCPUs, summing to 2.1 h.", "Together these used 67 vCPU-hours."]}}